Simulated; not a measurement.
{"formula": "MnSe", "space_group": "P6_3mc", "property": "electric field gradients and quadrupole couplings", "method": {"name": "r²SCAN", "program": "dft", "known_error": "In our tests on 74 crystals, none a known magnet or with a U, 83 quadrupole couplings lay typically 10% from the measured ones, but small ones can be far off, and in four salts with nearly degenerate d orbitals Fe's Mössbauer splittings were mostly 1.6 to 3 times too large."}, "notes": ["The gradients are for atoms at rest. Vzz is the tensor's principal value of largest size. A coupling is the size of eQVzz/h, for the isotope's tabulated quadrupole moment Q (Stone, IAEA, INDC(NDS)-0833, 2021).", "The gradients are those of the magnetic state, whose order, uneven filling of the orbitals or slight distortion can give a site a gradient or an asymmetry that the structure's symmetry forbids. Where it makes a site's atoms differ, the largest is given. An NQR line leaves out the hyperfine field of that order, which would split it.", "The remaining notes are on the crystal's structure and ground state.", "r²SCAN can choose the wrong magnetic order, or give one to a crystal that really has none."], "caution": "The crystal's structure or ground state is in some doubt; see the notes after the results.", "values": {"sites": {"Mn": {"Vzz_1e21_V_per_m2": 0.183, "asymmetry": 0.22, "Vzz_axis": "at 50° to its shortest bond (to Se)", "isotope": "55Mn", "quadrupole_coupling_size_MHz": 1.46, "highest_NQR_line_MHz": 0.435}, "Se": {"Vzz_1e21_V_per_m2": 0.187, "asymmetry": 0.6}}}, "structure": {"cell": {"a": 4.132, "c": 6.769}, "sites": [["Mn", "2b", "1/3", "2/3", 0], ["Se", "2b", "1/3", "2/3", 0.3745]], "relaxed_in": "r²SCAN", "starting_structure": "a measured one from the Crystallography Open Database"}, "ground_state": {"method": "r²SCAN", "program": "dft", "energy_above_hull_meV_per_atom": 0, "magnetic_order": "antiferromagnetic"}, "notes_on_the_results": {"notes": ["By Löwdin's projections, Mn's d orbitals hold 5.36 electrons, and dxy + dx²−y² − (dxz + dyz)/2 − dz² is +0.01, with z along the axis of Vzz. These counts move charge from anions to cations, so they compare only between sites with like neighbours, and to about 0.03 electron. A positive imbalance makes Vzz more positive, but uneven p orbitals, which aren't counted, often outweigh it.", "The remaining notes are on the crystal's structure and ground state.", "In its magnetic order, a distortion strains the crystal by up to 0.5%, which is averaged out in the structure that is given.", "Without a U, the gap in r²SCAN of a compound with moments on an open d shell can be several times too narrow."]}, "run_times": {"this_property": ["r²SCAN single point with electric field gradients (8 atoms, 180 k-points, spin-polarised): 46 s on 4 vCPUs (Intel Xeon).", "r²SCAN single point (8 atoms, 180 k-points, spin-polarised): 59 s on 4 vCPUs (Intel Xeon).", "Together these used 7.0 vCPU-minutes."]}}